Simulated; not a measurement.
{"formula": "LaPt2ZnGa2", "space_group": "P-3m1", "property": "electric field gradients and quadrupole couplings", "method": {"name": "r²SCAN", "program": "dft", "known_error": "These runs use's own PAW data, which differ from the ground state's."}, "notes": ["The gradients are for atoms at rest. Vzz is the tensor's principal value of largest size. A coupling is the size of eQVzz/h, for the isotope's tabulated quadrupole moment Q (Stone, IAEA, INDC(NDS)-0833, 2021).", "Spin–orbit coupling is left out, which can move the gradients at and beside Pt. In our tests it moved some heavy elements' by next to nothing, and Bi's in Bi₂Se₃ by over half.", "We haven't compared a gradient at Pt with measurement, so the known error doesn't cover it."], "caution": "Some of these results are doubtful; see the notes after them.", "structure": {"cell": {"a": 4.345, "c": 6.971}, "sites": [["La", "1a", 0, 0, 0], ["Pt", "2d", "1/3", "2/3", 0.3037], ["Zn", "1b", 0, 0, 0.5], ["Ga", "2d", "1/3", "2/3", 0.6873]], "relaxed_in": "r²SCAN", "starting_structure": "a calculated one from the Alexandria database"}, "values": {"sites": {"La": {"Vzz_1e21_V_per_m2": -7.26, "asymmetry": 0.0, "isotope": "139La", "quadrupole_coupling_size_MHz": 36.2, "highest_NQR_line_MHz": 7.75}, "Pt": {"Vzz_1e21_V_per_m2": 13.4, "asymmetry": 0.0, "Vzz_axis": "along c (towards a neighbouring Ga)"}, "Zn": {"Vzz_1e21_V_per_m2": 1.49, "asymmetry": 0.0, "isotope": "67Zn", "quadrupole_coupling_size_MHz": 4.4, "highest_NQR_line_MHz": 1.32}, "Ga": {"Vzz_1e21_V_per_m2": 6.98, "asymmetry": 0.0, "isotope": "69Ga", "quadrupole_coupling_size_MHz": 28.9, "highest_NQR_line_MHz": 14.4}}}, "ground_state": {"method": "r²SCAN", "program": "dft", "energy_above_hull_meV_per_atom": 63, "magnetic_order": "none"}, "notes_on_the_results": {"notes": ["By Löwdin's projections in the DFT code, Pt's d orbitals hold 9.05 electrons, and dxy + dx²−y² − (dxz + dyz)/2 − dz² is −0.04, with z along the axis of Vzz. These counts move charge from anions to cations, so they compare only between sites with like neighbours, and to about 0.03 electron. A positive imbalance makes Vzz more positive, but uneven p orbitals, which aren't counted, often outweigh it.", "The gradient at Pt is what is left of large parts that cancel.", "At La, Zn and Ga, a coarser mesh of k-points may change the gradient by up to a quarter, or by 0.04 × 10²¹ V/m² where it is small."]}, "run_times": {"this_property": ["r²SCAN single point with electric field gradients (6 atoms, 3,600 k-points): 41 s on 4 vCPUs (Intel Xeon).", "r²SCAN single point with electric field gradients on a coarser k-mesh as a check (6 atoms, 2,025 k-points): 57 s on 4 vCPUs (Intel Xeon).", "r²SCAN single point (6 atoms, 972 k-points): 24 s on 4 vCPUs (AMD EPYC).", "Together these used 8.1 vCPU-minutes."]}}